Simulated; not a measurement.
{"formula": "LiAgBr2", "space_group": "P3m1", "property": "effective masses", "method": {"name": "r²SCAN+rVV10 without spin–orbit coupling or phonons, as the bare bands' conductivity masses, averaged over each edge's carriers at 300 K", "program": "The DFT code and BoltzTraP2 26.3.1", "known_error": "In our tests against HSE06 with spin–orbit coupling, r²SCAN's mean masses were 8% off for the electrons of 12 semiconductors and 13% off for the holes of nine, which were mostly too light."}, "notes": ["A carrier's mass is the harmonic mean over directions.", "The distance to the next band is the least at one k-point, among the states within 0.1 eV of the edge.", "Spin–orbit coupling splits a degenerate valence top, and can make the holes' density-of-states mass lighter.", "The remaining notes are on the crystal's structure and ground state.", "r²SCAN+rVV10 puts Cu's and Ag's filled d levels too high, so such a compound's gap is typically 1 to 2 eV too narrow, and can close."], "structure": {"cell": {"a": 4.219, "c": 7.006}, "sites": [["Li", "1a", 0, 0, 0], ["Ag", "1b", "1/3", "2/3", 0.4797], ["Br", "1a", 0, 0, 0.6419], ["Br", "1b", "1/3", "2/3", 0.102]], "relaxed_in": "r²SCAN+rVV10", "starting_structure": "a calculated one from the Open Quantum Materials Database"}, "values": {"electron_mass_mₑ": 0.33, "electron_masses_by_direction_mₑ": {"in the ab plane": 0.34, "along c": 0.32}, "electron_density_of_states_mass_mₑ": 0.33, "effective_density_of_conduction_states_at_300_K_per_cm3": 4.7e+18, "conduction_bottom_at": "Γ", "distance_to_the_next_conduction_band_eV": 2.79, "hole_mass_mₑ": 2.1, "hole_masses_by_direction_mₑ": {"in the ab plane": 1.5, "along c": 9.1}, "hole_density_of_states_mass_mₑ": 3.9, "effective_density_of_valence_states_at_300_K_per_cm3": 2e+20, "valence_top_at": "Γ", "distance_to_the_next_valence_band_eV": 0.0}, "ground_state": {"method": "r²SCAN+rVV10", "program": "dft", "energy_above_hull_meV_per_atom": 50, "magnetic_order": "none"}, "notes_on_the_results": {"notes": ["Two bands meet at the valence top, to within 5 meV."]}, "run_times": {"this_property": ["r²SCAN+rVV10 single point with band energies, 6 runs (4 atoms, 144 k-points): from 8 s (bands at 19 k-points) to 22 s (bands at 320 k-points) on 4 vCPUs (Intel Xeon), summing to 78 s.", "BoltzTraP2, band interpolation and Boltzmann transport (4 atoms, 4 bands, 248 irreducible k-points): 20 s on 4 vCPUs (Intel Xeon).", "Together these used 6.5 vCPU-minutes."]}}